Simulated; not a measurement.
{"material": "amorphous SiO₂/largely crystalline HfO₂ with an oxide layer of 50% Ba and 50% P", "family": "dipole layers between amorphous silica and largely crystalline hafnia", "design": {"dopant": "P", "codopant": "Ba", "share": 50}, "added_cations_1e14_per_cm2": {"Ba": 3.63, "P": 3.63}, "method": "Learned potentials made this structure. NEP89 quenched the two films, and PET-MAD relaxed them, and then, with every mass set to 25 u, melted the middle of the stack at 5000 K, held it at 3200 K for 4.5 ps, cooled it to 1400 K in 9 ps and then to 100 K, and relaxed it. r²SCAN at 500 eV (PAW, Γ point, dipole correction) then relaxed it for up to 12 steps, towards 0.12 eV/Å. Atoms tagged 0 stayed where the potentials put them, and those tagged 2 moved as one body. The undoped stacks' and crystalline oxides' values were calculated beforehand in the DFT code, with the same PAW files. A threshold shift is the vacuum step of a blank, which is the same stack with a layer of HfO₂, less this stack's. In trials with P alone, no chain of bonds joined the silica to the hafnia in 3 of 16 cells. The shift of such a cell is that of two separate faces with the oxide between them, and not of a bonded gate stack.", "check_against_measurements": "This method missed its check: for six elements, differences between mean shifts were 0.32 V off, where 0.25 was allowed and predicting no change gives 0.44. That supports a large change's direction, and not its size. The other quantities are unchecked. No measured shift was compared for Ba. No measured shift was compared for P.", "limits": "There is no silicon channel, gate metal or fixed charge, and the layer was put at the interface by hand. The potentials have no explicit long-range electrostatics. PET-MAD's energies favour large dipoles more than r²SCAN's do, so it probably exaggerates differences between layers. The slab's free faces can set its gap. The melt's height is fixed by an assumed volume for each oxide, which the added thickness mostly repeats.", "note": "This is one small glass. Its step scatters from glass to glass by 0.6 to 1.2 V, depending on the layer, so only the mean of many is a prediction. A state's shares are as the DFT code divides it among the atoms, and another division would give other shares.", "zero_of_the_shifts": "The blank only adds HfO₂ to HfO₂, which should shift nothing, yet its vacuum step lies 0.26 ± 0.05 V from that of the stack with no layer, for an unknown cause. So the zero of these shifts is unsure by about that much, and those from the blank were mostly more negative than the measured ones.", "threshold_shift_of_all_cells_V": {"mean": -0.84, "standard_error": 0.082, "cells": 128, "mean_from_the_stack_with_no_layer": -0.575}, "r2SCAN": {"vacuum_step_hafnia_less_silica_eV": 0.291, "slab_gap_eV": 4.039, "highest_filled_state_shares": {"O": 0.95, "Si": 0.0, "Hf": 0.03, "P": 0.0, "Ba": 0.01}, "lowest_empty_state_shares": {"O": 0.73, "Si": 0.26, "Hf": 0.0, "P": 0.0, "Ba": 0.01}, "threshold_shift_V": -1.065, "largest_force_left_eV_per_angstrom": 0.756, "dopants": {"Ba": {"effective_coordination_number": 4.91, "oxygen_bond_angstrom": 2.685, "share_of_its_oxygens_on_Si": 0.11, "share_of_its_oxygens_on_Hf": 0.58}, "P": {"effective_coordination_number": 3.88, "oxygen_bond_angstrom": 1.532, "share_of_its_oxygens_on_Si": 0.31, "share_of_its_oxygens_on_Hf": 0.31}}, "Si_O_Si_bridges": 45, "oxygens_on_one_Si": 6, "O_O_bonds": 0}, "structure_from_the_learned_potentials": {"cell_angstrom": [10.5, 10.5, 30.0], "elements": "O O O O O O Si O O O O Si O Si O O O O O O Si Si O O O Si O O Si Si O O Si O O O Si Si O O O Si O Si O Si O O O O O Si Si Si O O Si Si O Si O Si O Si O O O Si O O O Si O O O Hf O O O Hf Hf Hf O O O Hf Hf O O O O O O O O O O O Hf O O Hf O Hf O Hf O O Hf Hf O O Hf O O Hf Hf Hf O O O O O Hf Hf Hf O O O O O O Hf O O O Hf Hf O O Hf Hf O O P O O P Ba O O O O Ba O O O O O P Ba O O Ba O P", "tags": "1000110101101101010001000110101111010011010010111001100011011011001000101211222212112122121222211111122121122121211221122221211112122112111222121111111111111111111111", "positions_angstrom": [[7.672, 4.287, 12.101], [0.661, 9.747, 8.139], [6.392, 0.08, 5.874], [7.056, 6.276, 7.763], [9.08, 1.261, 11.67], [6.564, 4.429, 9.611], [3.548, 4.322, 8.385], [0.84, 1.204, 13.015], [1.014, 5.761, 5.516], [2.36, 8.6, 10.118], [2.331, 9.52, 13.471], [2.032, 4.522, 5.815], [3.71, 6.845, 11.634], [6.538, 9.047, 9.851], [0.21, 8.219, 6.02], [8.512, 1.95, 9.354], [8.786, 9.761, 6.863], [3.645, 5.323, 9.625], [6.623, 9.384, 8.288], [3.448, 2.837, 9.033], [7.683, 5.137, 8.694], [3.774, 8.284, 10.886], [4.848, 4.446, 7.416], [6.923, 8.059, 5.938], [3.56, 4.6, 5.163], [10.24, 6.333, 9.515], [5.042, 4.459, 11.738], [0.083, 6.417, 7.927], [1.692, 9.927, 9.41], [8.781, 2.547, 7.888], [7.504, 7.978, 10.6], [2.443, 4.525, 11.939], [1.228, 0.042, 14.057], [5.049, 8.415, 9.91], [0.452, 0.403, 5.76], [0.657, 2.801, 10.951], [10.4, 6.648, 6.317], [6.131, 1.59, 6.441], [0.783, 5.316, 10.193], [10.315, 4.594, 12.627], [1.228, 3.154, 5.366], [0.9, 4.316, 11.463], [7.602, 1.926, 7.0], [0.953, 1.858, 6.327], [10.089, 7.661, 10.481], [5.069, 4.354, 5.809], [8.765, 5.704, 9.731], [4.201, 0.758, 13.593], [6.575, 2.3, 11.17], [2.431, 1.623, 6.936], [10.278, 2.245, 7.381], [0.21, 1.358, 11.518], [7.798, 1.327, 10.661], [3.51, 1.493, 8.128], [5.62, 2.829, 5.489], [5.017, 1.381, 7.594], [8.819, 7.779, 11.534], [6.455, 3.931, 11.134], [8.871, 6.285, 5.831], [3.702, 5.277, 11.245], [0.836, 0.238, 10.531], [7.275, 6.494, 6.172], [8.665, 6.566, 12.574], [8.786, 5.021, 13.043], [2.263, 4.556, 7.427], [8.531, 4.134, 7.756], [6.995, 10.444, 10.553], [10.399, 9.663, 6.693], [6.222, 5.468, 5.417], [3.064, 0.186, 8.938], [10.476, 4.813, 16.507], [7.186, 9.444, 6.753], [7.422, 6.713, 21.141], [4.01, 10.295, 24.825], [2.206, 1.616, 19.233], [9.122, 7.906, 20.72], [9.246, 2.648, 22.823], [7.506, 7.855, 24.779], [7.512, 10.297, 24.828], [5.757, 3.896, 24.407], [5.726, 8.188, 20.694], [7.509, 1.237, 23.302], [5.672, 9.805, 19.248], [3.953, 9.171, 20.976], [4.007, 2.602, 24.775], [0.449, 0.474, 19.485], [4.012, 6.482, 23.302], [9.259, 0.118, 23.014], [7.477, 5.86, 17.131], [4.006, 5.045, 24.833], [9.508, 9.549, 19.582], [2.252, 2.642, 22.822], [0.512, 5.042, 24.837], [9.254, 7.896, 22.822], [5.761, 0.119, 23.01], [8.941, 6.918, 19.062], [8.403, 4.58, 14.523], [7.469, 9.22, 20.974], [2.234, 3.073, 20.659], [5.689, 6.948, 19.089], [7.49, 4.114, 20.907], [5.762, 9.147, 24.4], [5.755, 2.645, 22.819], [4.057, 5.478, 19.522], [7.507, 5.047, 24.837], [9.235, 3.103, 20.586], [5.687, 4.342, 19.079], [0.502, 2.6, 24.778], [9.256, 3.897, 24.412], [3.752, 0.084, 19.567], [5.761, 5.366, 23.018], [4.204, 1.474, 20.961], [7.509, 6.485, 23.307], [4.047, 6.679, 21.201], [10.374, 9.767, 14.493], [2.263, 9.144, 24.4], [0.513, 6.479, 23.305], [7.66, 0.198, 19.619], [0.481, 4.0, 20.666], [2.268, 7.891, 22.815], [7.502, 2.604, 24.78], [4.016, 7.853, 24.773], [9.26, 5.37, 23.025], [2.32, 7.836, 20.662], [4.009, 1.233, 23.3], [8.589, 4.368, 16.627], [0.481, 7.116, 21.148], [7.408, 1.516, 21.135], [0.519, 1.458, 21.223], [0.517, 7.85, 24.772], [7.598, 2.535, 16.565], [2.26, 5.364, 23.015], [9.26, 9.148, 24.405], [1.878, 9.558, 19.737], [2.686, 6.905, 18.982], [0.51, 10.291, 24.831], [7.4, 5.573, 19.262], [5.803, 2.977, 20.652], [4.052, 4.048, 21.058], [2.257, 0.116, 23.011], [0.508, 1.232, 23.305], [2.258, 3.896, 24.408], [1.91, 8.76, 16.261], [5.762, 7.894, 22.815], [2.021, 10.174, 16.709], [8.747, 4.108, 18.708], [0.764, 0.211, 17.438], [6.732, 1.46, 17.27], [1.693, 3.105, 16.976], [4.212, 9.384, 11.993], [5.537, 1.194, 16.401], [7.976, 0.1, 14.192], [3.318, 10.464, 17.457], [6.078, 8.52, 16.569], [2.673, 4.174, 18.933], [7.576, 0.162, 17.477], [6.376, 1.833, 18.76], [1.935, 0.666, 15.41], [9.259, 1.588, 19.23], [8.869, 9.404, 14.11], [10.45, 7.335, 17.05], [8.496, 8.264, 15.019], [4.612, 8.88, 14.449], [6.361, 2.015, 14.067], [9.04, 9.034, 12.56], [3.921, 9.791, 13.485]]}, "structure_after_r2SCAN": {"cell_angstrom": [10.5, 10.5, 30.0], "elements": "O O O O O O Si O O O O Si O Si O O O O O O Si Si O O O Si O O Si Si O O Si O O O Si Si O O O Si O Si O Si O O O O O Si Si Si O O Si Si O Si O Si O Si O O O Si O O O Si O O O Hf O O O Hf Hf Hf O O O Hf Hf O O O O O O O O O O O Hf O O Hf O Hf O Hf O O Hf Hf O O Hf O O Hf Hf Hf O O O O O Hf Hf Hf O O O O O O Hf O O O Hf Hf O O Hf Hf O O P O O P Ba O O O O Ba O O O O O P Ba O O Ba O P", "tags": "1000110101101101010001000110101111010011010010111001100011011011001000101211222212112122121222211111122121122121211221122221211112122112111222121111111111111111111111", "positions_angstrom": [[7.64, 4.571, 12.104], [0.661, 9.747, 8.139], [6.392, 0.08, 5.874], [7.056, 6.276, 7.763], [9.138, 1.443, 11.672], [6.555, 4.449, 9.609], [3.548, 4.322, 8.385], [1.006, 1.485, 12.82], [1.014, 5.761, 5.516], [2.27, 8.719, 10.254], [2.212, 9.826, 13.808], [2.032, 4.522, 5.815], [3.752, 6.939, 11.603], [6.484, 9.193, 9.88], [0.21, 8.219, 6.02], [8.496, 2.023, 9.367], [8.786, 9.761, 6.863], [3.612, 5.344, 9.613], [6.623, 9.384, 8.288], [3.448, 2.837, 9.033], [7.683, 5.137, 8.694], [3.699, 8.462, 11.026], [4.848, 4.446, 7.416], [6.923, 8.059, 5.938], [3.56, 4.6, 5.163], [10.185, 6.48, 9.508], [5.011, 4.535, 11.726], [0.083, 6.417, 7.927], [1.658, 9.998, 9.422], [8.781, 2.547, 7.888], [7.376, 8.064, 10.625], [2.41, 4.668, 11.97], [1.109, 0.473, 14.068], [4.939, 8.748, 10.033], [0.452, 0.403, 5.76], [0.605, 3.056, 10.818], [10.4, 6.648, 6.317], [6.131, 1.59, 6.441], [0.764, 5.619, 10.325], [10.275, 4.687, 12.687], [1.228, 3.154, 5.366], [0.853, 4.507, 11.495], [7.602, 1.926, 7.0], [0.953, 1.858, 6.327], [9.95, 7.898, 10.294], [5.069, 4.354, 5.809], [8.758, 5.748, 9.714], [4.185, 0.904, 13.796], [6.64, 2.435, 11.282], [2.431, 1.623, 6.936], [10.278, 2.245, 7.381], [0.246, 1.589, 11.408], [7.824, 1.451, 10.721], [3.51, 1.493, 8.128], [5.62, 2.829, 5.489], [5.017, 1.381, 7.594], [8.777, 8.002, 11.456], [6.462, 4.056, 11.168], [8.871, 6.285, 5.831], [3.682, 5.37, 11.236], [0.792, 0.463, 10.391], [7.275, 6.494, 6.172], [8.826, 6.79, 12.485], [8.777, 5.283, 13.053], [2.263, 4.556, 7.427], [8.531, 4.134, 7.756], [7.016, 10.585, 10.521], [10.399, 9.663, 6.693], [6.222, 5.468, 5.417], [3.064, 0.186, 8.938], [10.256, 5.44, 16.562], [7.186, 9.444, 6.753], [6.949, 7.984, 21.102], [3.513, 11.631, 24.789], [1.749, 2.928, 19.182], [8.602, 9.218, 20.662], [8.749, 3.985, 22.788], [7.009, 9.191, 24.744], [7.015, 11.634, 24.792], [5.26, 5.232, 24.372], [5.245, 9.464, 20.656], [7.012, 2.574, 23.267], [5.171, 11.081, 19.319], [3.467, 10.476, 20.997], [3.51, 3.938, 24.739], [-0.069, 1.805, 19.397], [3.515, 7.819, 23.266], [8.762, 1.455, 22.978], [7.118, 6.79, 17.039], [3.509, 6.382, 24.797], [9.002, 10.894, 19.602], [1.755, 3.978, 22.787], [0.015, 6.378, 24.802], [8.757, 9.232, 22.786], [5.264, 1.456, 22.975], [8.3, 8.324, 18.937], [8.299, 5.028, 14.527], [6.978, 10.508, 20.976], [1.74, 4.4, 20.601], [5.262, 8.191, 19.031], [7.032, 5.368, 20.852], [5.264, 10.484, 24.364], [5.258, 3.982, 22.784], [3.612, 6.783, 19.491], [7.01, 6.383, 24.801], [8.812, 4.362, 20.581], [5.218, 5.603, 19.052], [0.005, 3.936, 24.742], [8.759, 5.233, 24.376], [3.264, 1.365, 19.59], [5.264, 6.703, 22.982], [3.69, 2.79, 20.959], [7.012, 7.822, 23.272], [3.589, 7.993, 21.172], [10.147, 10.333, 14.262], [1.766, 10.48, 24.364], [0.016, 7.816, 23.269], [7.134, 1.468, 19.6], [0.019, 5.378, 20.654], [1.771, 9.228, 22.78], [7.004, 3.94, 24.744], [3.519, 9.189, 24.737], [8.763, 6.706, 22.989], [1.848, 9.19, 20.687], [3.512, 2.57, 23.264], [8.325, 5.296, 16.658], [-0.021, 8.43, 21.03], [6.904, 2.79, 21.108], [-0.015, 2.844, 21.137], [0.02, 9.187, 24.736], [7.046, 3.687, 16.643], [1.763, 6.7, 22.979], [8.763, 10.485, 24.369], [1.338, 10.914, 19.826], [2.287, 8.278, 19.004], [0.013, 11.627, 24.795], [6.962, 6.777, 19.218], [5.308, 4.269, 20.656], [3.545, 5.368, 21.004], [1.76, 1.452, 22.976], [0.011, 2.568, 23.269], [1.761, 5.232, 24.372], [1.121, 9.743, 16.63], [5.264, 9.231, 22.78], [1.454, 11.164, 16.816], [8.462, 5.436, 18.76], [0.304, 1.526, 17.37], [6.023, 2.737, 17.311], [1.816, 4.013, 16.787], [3.989, 9.501, 12.216], [4.79, 2.755, 16.443], [7.713, 0.339, 13.978], [2.758, 11.512, 17.523], [6.319, 9.111, 16.543], [2.176, 5.535, 18.828], [6.775, 1.378, 17.397], [5.752, 3.085, 18.801], [1.566, 1.363, 15.36], [8.71, 2.882, 19.156], [8.733, 9.741, 13.932], [10.596, 7.607, 17.911], [8.449, 8.604, 14.848], [4.469, 9.018, 14.66], [6.243, 2.384, 14.169], [8.959, 9.32, 12.394], [3.808, 9.963, 13.721]]}, "run_times": ["melt and quench of 2 cells with the learned potential PET-MAD, 64 runs (166 atoms): 2,567 to 7,205 s each on 4 vCPUs (AMD EPYC, Intel Xeon).", "r²SCAN relaxation, 128 runs (166 atoms): 124 to 1,775 s each on 16 vCPUs (AMD EPYC, Intel Xeon).", "HSE06 single point, 4 runs (166 atoms): 391 to 830 s each on 16 vCPUs (AMD EPYC)."]}